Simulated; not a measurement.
{"formula": "Pa2F9", "space_group": "I-43m", "property": "relaxed structure and formation energy", "method": {"name": "r²SCAN", "program": "dft", "known_error": "On compounds of Pa to Cm in our tests, with or without rVV10, it missed over 50 measured formation enthalpies by 0.07 to 0.08 eV per atom and 147 volumes by 2.2% on average. Its competing phases and elements may have used any of our builds. Put on one zero, their energies agreed within 0.13 meV per atom in nine of ten, but about one magnetic run in fifty ended in another state."}, "notes": ["A learned potential took the relaxation's first steps, and DFT finished it. No distortion of lower symmetry was looked for, except any that an order of spins or orbitals brings, so the crystal may be unstable against one.", "The values with spin–orbit coupling rest on a further run, with no atom moved and the spins started along c. All the others leave it out. With Pa to Cm we haven't tested the coupling's effect on the formation energy against measurement, and it can differ much between functionals and between programs.", "The hull is built from a list of measured and predicted phases of these elements, in the same method. Most of those were relaxed by a learned potential and then loosely by DFT, which in a few left the potential's cell as it was.", "In our tests the cohesive energies of Th to Cm missed by up to 1 eV per atom.", "The states at the Fermi level are averaged over about 0.1 eV.", "A label such as F1 counts that element's sites, in the structure's order.", "The formation energy is relative to tetragonal Pa and F₂ molecules.", "Our list of phases has no other structure of this formula, so none was compared.", "Few compounds of Pa have been made, so a missing competing phase is likelier than usual.", "A partly filled 5f shell has several states in r²SCAN, and a calculation can end in one that is up to 0.1 eV per atom above the lowest, with another gap and another ranking of the magnetic orders.", "The moments on protactinium are the spins alone, without the orbital moment, which opposes the spin and is usually as large or larger. The real moments on protactinium, and their order, may be quite different, or they may vanish.", "Protactinium has no stable isotope, so this crystal is radioactive.", "r²SCAN can give a metal moments that are too large, or that the real one lacks, and can choose the wrong order."], "caution": "Some of these results are doubtful; see the notes after them.", "values": {"formation_energy_eV_per_atom": -4.127, "energy_above_hull_meV_per_atom": 0, "cohesive_energy_eV_per_atom": 6.01, "band_gap_eV": 0.0, "states_at_fermi_level_per_eV_per_atom": 0.65, "unenhanced_sommerfeld_coefficient_mJ_per_K2_per_mol_of_atoms": 1.54, "density_g_per_cm3": 6.81, "volume_Å3_per_atom": 14.04, "magnetic_order": "antiferromagnetic", "kind_of_order_is_decided_in_this_method": true, "net_moment_μB_per_formula_unit": 0.0, "formation_energy_with_spin_orbit_eV_per_atom": -4.143, "band_gap_with_spin_orbit_eV": 0.0, "states_at_fermi_level_with_spin_orbit_per_eV_per_atom": 0.77, "dimensions_of_bonding": 3, "is_polar": false, "nearest_neighbours_Å": {"Pa–F": 2.19}, "neighbours": {"Pa": "9 F (3 at 2.19, 3 at 2.29 and 3 at 2.43 Å) [PaF₉ tricapped trigonal prism]", "F1": "2 Pa at 2.29 Å (163° apart)", "F2": "2 Pa at 2.19 and 2.43 Å (155° apart)"}, "lowest_mixture_of_other_formulas": [{"formula": "PaF5", "space_group": "I-42d", "share_of_atoms": 0.545, "formation_energy_eV_per_atom": -4.028, "structure_is_from": "our own calculations"}, {"formula": "PaF4", "space_group": "P2_1/c", "share_of_atoms": 0.455, "formation_energy_eV_per_atom": -4.138, "structure_is_by_analogy": true}], "energy_above_that_mixture_meV_per_atom": -49}, "measured": ["Measured: density 6.83 g/cm³ (bcc)."], "structure": {"cell": {"a": 8.516}, "sites": [["Pa", "8c", 0.1877, 0.1877, 0.1877], ["F", "12e", 0.2266, 0, 0], ["F", "24g", 0.2076, 0.2076, 0.4436]], "relaxed_in": "r²SCAN", "before_relaxation": {"source": "a guess, made by putting other elements into another crystal's structure, and relaxing or resizing it with learned potentials", "space_group": "I-43m", "cell": {"a": 8.48}, "sites": [["Pa", "8c", 0.1871, 0.1871, 0.1871], ["F", "12e", 0.2276, 0, 0], ["F", "24g", 0.2064, 0.2064, 0.4437]]}}, "notes_on_the_results": {"notes": ["Through its 9 F, Pa shares corners with 9 Pa.", "The relaxed crystal is itself among the listed phases, one built by analogy.", "The starting structure's symmetry leaves electrons in a partly filled degenerate level, so strains that split it were tried too, and led to this state.", "Spin–orbit coupling, which the search of orders leaves out, splits an f shell's levels by itself, so the real crystal may gain nothing by distorting.", "Any gap is under 0.05 eV. Its Fermi level lies about 0.2 eV above a gap of about 4.4 eV, with 4 electrons between them for every 44 atoms. r²SCAN puts the filled 5f levels of protactinium too high and the empty ones too low, which can close a gap. Such salts are usually insulators, so the real crystal may well have a gap."]}, "run_times": {"relaxation_and_ground_state": ["The learned potential PET-MAD, first guess at the structure, which DFT may not use (22 atoms): 14 s on 4 vCPUs (AMD EPYC).", "r²SCAN single point, 16 runs (22 atoms): from 18 s (4×4×4 k-mesh, light settings) to 88 s (32 k-points, spin-polarised, light settings) on 4 vCPUs (Intel Xeon), summing to 10 min.", "r²SCAN single point, 11 runs (spin-polarised): from 11 s (44 atoms, 32 k-points, light settings) to 87 s (22 atoms, 256 k-points) on 16 vCPUs, summing to 6.0 min.", "r²SCAN relaxation, 9 runs (spin-polarised): from 21 s (22 atoms, 5×5×5 k-mesh, 5 steps) to 3.9 min (44 atoms, 54 k-points, 7 steps) on 16 vCPUs, summing to 14 min.", "r²SCAN single point with band energies (44 atoms, 128 k-points, bands at 95 k-points, spin-polarised): 5.9 min on 16 vCPUs (Intel Xeon).", "r²SCAN single point with density of states (44 atoms, 36 k-points, 288-point k-mesh for the density of states, spin-polarised): 2.7 min on 16 vCPUs (Intel Xeon).", "r²SCAN+SOC single point with density of states (44 atoms, 36 k-points, 288-point k-mesh for the density of states): 2.5 min on 16 vCPUs (AMD EPYC).", "Together these used 9.1 vCPU-hours."]}}